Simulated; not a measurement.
{"formula": "Ag5IO6", "space_group": "R-3c", "property": "relaxed structure and ground state", "method": {"name": "r²SCAN", "program": "VASP 6.6.1", "in_general": "The crystal is relaxed with density functional theory in VASP, a plane-wave PAW code, using r²SCAN, a meta-GGA functional, with spin. DFT starts from a learned potential's guess (PET-MAD or PET-OMat) where that lies near the starting structure, and from the starting structure too where the guess goes far. A few collinear magnetic orders are tried wherever a moment survives, and the relaxation keeps the starting symmetry unless such an order lowers it. All this is at 0 K, for perfectly ordered crystals, without zero-point energy, spin–orbit coupling, a Hubbard U or long-range dispersion forces. VASP gives the energies, forces and stresses, and our own optimiser moves the atoms and the cell, with the stress corrected for the finite cutoff."}, "values": {"volume_Å3_per_atom": 13.6, "density_g_per_cm3": 7.75, "formation_energy_eV_per_atom": -0.288, "cohesive_energy_eV_per_atom": 2.99, "band_gap_eV": 0.34, "least_direct_gap_eV": 0.39, "magnetic_order": "none"}, "structure": {"cell": {"a": 5.889, "c": 32.604}, "sites": [["Ag", "12c", 0, 0, 0.1485], ["Ag", "18e", 0.2981, 0, 0.25], ["I", "6b", 0, 0, 0], ["O", "36f", 0.0529, 0.2873, 0.4668]], "relaxed_in": "r²SCAN", "starting_structure": "a measured one from the Crystallography Open Database", "before_relaxation": {"space_group": "R-3c", "cell": {"a": 5.937, "c": 32.147}, "sites": [["Ag", "12c", 0, 0, 0.1555], ["Ag", "18e", 0.3046, 0, 0.25], ["I", "6b", 0, 0, 0], ["O", "36f", 0.033, 0.2779, 0.4659]]}}, "measured": ["Measured at an unlisted temperature: a = 5.937 Å and c = 32.147 Å (Kovalevskiy and Jansen, Zeitschrift für anorganische und allgemeine Chemie, 2006; COD 1509923). The relaxed volume is 0.2% smaller. In the measured cell, the relaxed fractional coordinates put every atom within 0.23 Å of its measured place."], "notes_on_the_results": {"notes": ["Relaxed Ag₅IO₆: space group R-3c, 24 atoms in the primitive cell, 13.60 Å³ per atom, 7.75 g/cm³", "Neighbours: Ag1 has 6 O (3 at 2.47 and 3 at 2.62 Å) and 3 Ag at 2.97 Å. Ag2 has 6 O (2 at 2.20, 2 at 2.78 and 2 at 2.81 Å, the nearest two 162° apart) and 4 Ag (2 at 2.97 and 2 at 3.04 Å). I has 6 O at 1.90 Å [IO₆ octahedron]. O has 1 I at 1.90 Å and 5 Ag (1 at 2.20 and 4 at 2.47 to 2.81 Å).", "DFT ends in this structure both from the starting structure and from a learned potential's guess.", "Formation energy: −0.288 eV per atom, from fcc Ag (space group Fm-3m), solid I₂ (space group Cmce) and O₂ molecules.", "Magnetism: no moments. No lower state came from starting with parallel or opposed spins.", "Band gap (r²SCAN): 0.34 eV, indirect, from a point near k = (0.01, 0.35, 0.17) to Γ. The least direct gap is 0.39 eV, at Γ. Here k is in the reciprocal axes of the conventional cell."]}, "run_times": {"this_calculation": ["VASP, r²SCAN single point, 3 runs (24 atoms, light settings): from 3.9 min (32 k-points) to 6.3 min (25 k-points, spin-polarised) on 4 vCPUs (Intel Xeon), summing to 16 min.", "VASP, r²SCAN single point, 4 runs (24 atoms): from 2.4 min (64 k-points) to 5.5 min (128 k-points) on 16 vCPUs, summing to 17 min.", "The learned potential PET-OMat, finite-difference Hessian to precondition DFT's relaxation, 2 runs (24 atoms): 13 s each on 4 vCPUs (AMD EPYC).", "VASP, r²SCAN relaxation, 2 runs (24 atoms): 5.8 min (32 k-points, 3 steps) and 10 min (25 k-points, 6 steps) on 16 vCPUs (AMD EPYC).", "VASP, r²SCAN single point with band energies (24 atoms, 64 k-points, bands at 96 k-points): 13 min on 16 vCPUs (AMD EPYC).", "Together these used 13 vCPU-hours."]}}